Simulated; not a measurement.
{"formula": "AuSn", "space_group": "P6_3/mmc", "property": "a calculation that gave no result", "of": {"calculation": "a search for hops in a learned potential", "settings": {"ion": "Au", "by": "vacancy"}}, "method": {"name": "a search for hops in a learned potential, for the crystal as relaxed in r²SCAN", "program": "UPET 0.3.1, and the DFT code"}, "structure": {"cell": {"a": 4.355, "c": 5.602}, "sites": [["Au", "2a", 0, 0, 0], ["Sn", "2c", "1/3", "2/3", 0.25]], "relaxed_in": "r²SCAN", "starting_structure": "a measured one from the Crystallography Open Database"}, "ground_state": {"method": "r²SCAN", "program": "dft", "energy_above_hull_meV_per_atom": 0, "magnetic_order": "none"}, "notes_on_the_results": {"notes": ["No barrier is given for Au by vacancies in all three directions, since the lowest path that was found between Au's own sites needs a hop of 4.36 Å, while Sn's lie 2.88 Å from them, so that a cycle of jumps through those, which isn't tried, may be lower. So DFT had no sound path to calculate. The search ran in the learned potential PET-MAD, in a supercell of 48 atoms that repeats every 10.4 Å, with the crystal's lattice held. The vacancy and its saddles were then relaxed again in a cell of 288 atoms (18.3 Å), whose energies are given. Energies are counted from the vacancy's lowest form. The hops are one of 2.80 Å along c, with its saddle at 0.47 eV; one of 4.36 Å along a, at 0.84 eV; one of 5.18 Å along ⟨201⟩, at 0.86 eV. As the potential relaxes them, without DFT, the hops that it followed to a saddle cross the crystal in all three directions at 0.84 eV, which fails a check and may be far off. That figure doesn't count as a value. Every barrier, place, length and energy here, but the perfect crystal's, comes from structures that the learned potential relaxed and DFT didn't. In the supercell the potential has 0.46 eV for the saddle that limits its own easiest path, and on the same structures, with no atom moved, a second potential, PET-OMat, has 0.59 eV."]}, "run_times": {"this_calculation": ["The learned potential PET-MAD, relaxations and nudged elastic bands for a vacancy's hops (47 atoms, at least 3 paths, minima and saddles relaxed again with 287 atoms): 2.3 min on 16 vCPUs (Intel Xeon)."]}}